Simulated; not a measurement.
{"formula": "MgCdS2", "space_group": "R3m", "property": "Pockels effect", "method": {"name": "r²SCAN perturbation theory for χ⁽²⁾, the Raman tensors, the Born charges and the vibrations at Γ, in a clamped cell at 0 K and at low optical frequency", "program": "The DFT code, with our own scripts for combining those by Veithen, Gonze and Ghosez's formula", "known_error": "In our tests on ten bulk crystals with gaps over 1.5 eV in r²SCAN, a main entry was typically 16% from the measured one and 0.6 to 1.3 times it, but three or four times off against films of AlN and GaN, and other entries were rougher."}, "notes": ["r is in Voigt's notation, with x along a and z along c. Symmetry gives the entries that aren't listed, and all change sign in the inverted crystal.", "Each largest value is over all polarisations of the light and directions of the field. The field's sense, which isn't given, is the one that makes r positive, and its parts' signs follow that.", "A field E changes the refractive index n by −n³rE/2.", "The remaining notes are on the crystal's structure and ground state.", "The gap in r²SCAN is typically 20 to 30% too narrow, by our tests."], "values": {"largest_r_pm_per_V": 2.13, "largest_n3r_pm_per_V": 20.6, "largest_n3r_over_the_permittivity_along_the_field_pm_per_V": 2.74, "of_the_largest_r": {"light_polarised": "at θ = 72° from z and φ = −30° from x", "field": "at θ = 68° from z and φ = −30° from x", "electrons_part_pm_per_V": 1.44, "ions_part_pm_per_V": 0.69, "clamped_permittivity_along_the_field": 7.51, "vibrations_that_give_most": [{"frequency_cm-1": 63, "part_pm_per_V": 0.47, "kinetic_energy": "43% on S, 32% on Mg and 26% on Cd"}, {"frequency_cm-1": 245, "part_pm_per_V": 0.2, "kinetic_energy": "81% on S and 19% on Cd"}, {"frequency_cm-1": 325, "part_pm_per_V": -0.12, "kinetic_energy": "56% on Mg and 44% on S"}]}, "r_pm_per_V": {"r22": -1.57, "r33": 1.35, "r13": -1.03, "r51": -0.94}, "electrons_parts_pm_per_V": {"r22": -1.13, "r33": 1.38, "r13": -0.62, "r51": -0.62}, "ions_parts_pm_per_V": {"r22": -0.44, "r33": -0.03, "r13": -0.41, "r51": -0.32}, "refractive_indices_for_light_polarised": {"across c": 2.132, "along c": 2.121}}, "structure": {"cell": {"a": 4.082, "c": 19.971}, "sites": [["Mg", "3a", 0, 0, 0], ["Cd", "3a", 0, 0, 0.4981], ["S", "3a", 0, 0, 0.3707], ["S", "3a", 0, 0, 0.8775]], "relaxed_in": "r²SCAN", "starting_structure": "a calculated one from the Alexandria database"}, "ground_state": {"method": "r²SCAN", "program": "dft", "energy_above_hull_meV_per_atom": 20, "magnetic_order": "none"}, "notes_on_the_results": {"notes": ["The electrons' response keeps r²SCAN's own gap, which is about 2.4 eV on its k-mesh, though a mesh can miss the band edges. The cell is clamped, as above its acoustic resonances, so the part that a piezoelectric strain adds is left out.", "The product n³r is largest for about the same light and field as r.", "The ratio of n³r to the clamped permittivity along the field is largest for about the same light and field as r."]}, "run_times": {"this_property": ["r²SCAN DFPT Raman tensors and χ⁽²⁾ with their ground state (4 atoms, 6×6×6 k-mesh, 10×10×10 k-mesh for the density and further k-points of its own for the field's response): 55 s on 16 vCPUs (Intel Xeon).", "r²SCAN DFPT Γ-point phonons, permittivity and Born charges with their ground state (4 atoms, 196 k-points, further k-points of its own for the field's response): 41 s on 4 vCPUs (AMD EPYC).", "Together these used 17 vCPU-minutes."]}}